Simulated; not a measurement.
{"material": "Fd-3m PrMg₂(111) on Fm-3m AcH₂(111)", "family": "joints between two conductors", "design": {"substrate": "AcH2", "film": "PrMg2", "fit": 1}, "method": "One abrupt interface between two stoichiometric slabs in vacuum, at 0 K, with the film strained to the substrate. Indices are on the axes of each space group's standard setting. Each crystal was relaxed beforehand in r²SCAN+rVV10 in VASP. The learned potential PET-MAD ranked its faces and endings, and with D3 chose the arrangement, and but for magnetic metals and some other magnets set the film's thinning and inner displacements and each slab's far face, which DFT holds as they are. r²SCAN+rVV10 in our DFT code (PAW, 480 eV, dipole correction) relaxed up to 6 Å on each side of the interface, and the same atoms of each slab alone, for up to three pairs of endings. The values are those of the pair with the highest work of separation less the cost of its two cuts, which is the potential's less what the bare slabs gain in DFT.", "check_against_measurements": {"summary": "The works were compared with published values for 30 pairs. The 6 pairs of solid elements, whose values rest on estimated surface energies, were 0.27 J/m² off (root mean square), but the 24 of a metal on a carbide, nitride or boride, mostly measured as liquid drops and then raised by 28% (the median by which the solid metals' calculated surface energies exceed their liquids' measured surface tensions), were 1.3 J/m² too high on average, and their differences hardly beat predicting none (1.15 against 1.26 J/m²). The work functions of 41 faces, nearly all of elements, were 0.31 eV off, and 0.11 eV too low on average. Works between other compounds, and the distance, are unchecked. About a fifth of the library was added after this comparison: most of its magnets, ordered alloys and semimetals, every crystal of over 24 atoms, and those with Pr, Nd or a noble gas.", "properties": {"work of separation": {"bar": "missed, with an error in a change of 1.18 J/m², against a bar of 0.45 and 1.44 for predicting no change", "least_change_taken_as_resolved": "1.45 J/m²"}, "contact potential": {"bar": "missed, with an error in a change of 0.41 eV, against a bar of 0.30 and 0.82 for predicting no change", "least_change_taken_as_resolved": "0.45 eV"}}}, "warnings": ["The 4f electrons of Pr are held in the core, as for a trivalent atom, by pslibrary's PAW files with an added f projector that was set by agreement with VASP.", "Nothing tests how far the two crystals would react in time, or whether this interface could be grown. Other faces, endings or oxygen contents can give very different values."], "caution": "Some of these results are doubtful; see the notes after them.", "substrate": {"formula": "AcH2", "space_group": "Fm-3m", "lattice_lengths_A": [5.901, 5.901, 5.901], "face": "(111)", "cells_in_the_ending": 1, "outer_planes_before_relaxing": "H, Ac at 0.9 Å, H at 1.7 Å", "on_the_relaxed_bare_face": "each element's outermost atom lies at a depth of 0.0 Å for H and 1.0 Å for Ac", "bare_work_function_eV": 2.33}, "film": {"formula": "PrMg2", "space_group": "Fd-3m", "lattice_lengths_A": [8.689, 8.689, 8.689], "face": "(111)", "cells_in_the_ending": 1, "outer_planes_before_relaxing": "Mg₃, Pr at 1.9 Å, Mg at 2.5 Å", "on_the_relaxed_bare_face": "each element's outermost atom lies at a depth of 0.0 Å for Mg and 1.8 Å for Pr", "note": "The lattice lengths are the unstrained crystal's, and the bare levels the strained film's.", "bare_work_function_eV": 3.8}, "fit": "4 cells of PrMg₂(111) on 9 of AcH₂(111), with [1-10] along [10-1], in 135.7 Å² and 180 atoms; the film is strained by +1.9% and +1.9% in the plane and −1.6% along its normal", "values": {"work_of_separation_J_per_m2": 1.12, "shortest_distance_across_A": 2.13, "contact_potential_eV": 1.47}, "standard_errors": {"work_of_separation_J_per_m2": 0.01, "contact_potential_eV": 0.27, "shortest_distance_across_A": 0.03}, "definitions": {"work_of_separation_J_per_m2": "The energy to part the interface into two relaxed slabs, with the film still strained.", "shortest_distance_across_A": "The shortest distance between an atom of the substrate and one of the film.", "contact_potential_eV": "The film's work function less the substrate's, on the bare faces that join.", "standard_errors": "Rough allowances for tied endings, a field in a slab, charge in r²SCAN's bands or a semimetal's gap on the k-mesh. They aren't statistical, and leave out the method's own error."}, "search": ["the learned potential PET-MAD, with D3's dispersion, relaxed 32 placings of 2 pairs of endings, and has a work of separation of 1.28 J/m² for this one", "AcH₂ ends, before relaxing and in one cell of its face, in H, Ac at 0.9 Å, H at 1.7 Å", "PrMg₂ ends, before relaxing and in one cell of its face, in Mg₃, Pr at 1.9 Å, Mg at 2.5 Å", "the potential has no spin, and was given La in place of Pr"], "other_endings": ["in the same DFT with PrMg₂ ending in Pr, Mg at 0.6 Å, Pr at 1.3 Å, which ranks 0.02 J/m² behind: contact potential +0.93 eV and work of separation 1.10 J/m², with a bare work function of 3.26 eV for PrMg₂ and Mg–H nearest across (its joined cell's furthest atom, of H, moved 0.66 Å)", "another pair of endings ties with the first, in this ranking or in the potential's alone, so its values could have come first"], "bonding": "shortest distance across 2.13 Å (Mg–H, the film's atom first); contacts within 1.17 times their covalent radii and 0.7 Å of both atoms' shortest: Pr–H 0.7 per nm² at 2.46 Å, Mg–Ac 6.6 per nm² at 3.47–3.68 Å", "structure": {"cell_A": [[12.518, 0.0, 0.0], [-6.259, 10.841, 0.0], [0.0, 0.0, 40.32]], "symbols": "H Ac H H Ac H H Ac H H Ac H H Ac H H Ac H H Ac H H Ac H H Ac H H Ac H H Ac H H Ac H H Ac H H Ac H H Ac H H Ac H H Ac H H Ac H H Ac H H Ac H H Ac H H Ac H H Ac H H Ac H H Ac H H Ac H H Ac H H Ac H H Ac H H Ac H H Ac H H Ac H H Ac H H Ac H H Ac H H Ac H Pr Mg Pr Mg Mg Mg Pr Mg Pr Mg Mg Mg Pr Mg Pr Mg Mg Mg Pr Mg Pr Mg Mg Mg Pr Mg Pr Mg Mg Mg Pr Mg Pr Mg Mg Mg Pr Mg Pr Mg Mg Mg Pr Mg Pr Mg Mg Mg Pr Mg Pr Mg Mg Mg Pr Mg Pr Mg Mg Mg Pr Mg Pr Mg Mg Mg Pr Mg Pr Mg Mg Mg", "substrate_atoms": 108, "positions_from_the_learned_potential_A": [[-0.01, 2.42, 6.92], [12.51, 0.0, 7.67], [2.07, 1.21, 8.49], [0.0, 0.01, 10.16], [2.09, 1.21, 11.04], [0.0, 2.41, 11.84], [2.09, 1.2, 13.54], [-0.02, 2.41, 14.36], [-6.26, 10.84, 15.21], [-0.02, 2.42, 16.91], [0.04, 0.03, 17.77], [2.09, 1.29, 18.46], [-2.09, 6.03, 6.92], [10.42, 3.62, 7.67], [-0.02, 4.82, 8.49], [-2.08, 3.62, 10.16], [0.0, 4.82, 11.04], [-2.09, 6.02, 11.84], [-0.0, 4.82, 13.54], [-2.1, 6.02, 14.38], [10.41, 3.62, 15.29], [-2.09, 6.03, 16.97], [10.44, 3.56, 17.89], [0.05, 4.87, 18.44], [-4.18, 9.64, 6.92], [8.34, 7.23, 7.67], [-2.1, 8.43, 8.49], [-4.17, 7.23, 10.16], [-2.08, 8.43, 11.04], [-4.17, 9.64, 11.84], [-2.09, 8.43, 13.54], [-4.17, 9.62, 14.38], [8.35, 7.22, 15.34], [-4.17, 9.64, 16.94], [-4.16, 7.32, 18.02], [-1.96, 8.43, 18.49], [4.17, 2.42, 6.92], [4.17, 0.0, 7.67], [6.24, 1.21, 8.49], [4.18, 0.01, 10.16], [6.26, 1.21, 11.04], [4.17, 2.41, 11.84], [6.26, 1.2, 13.54], [4.19, 2.41, 14.36], [-2.09, 10.84, 15.21], [4.19, 2.41, 16.9], [4.15, 0.02, 17.76], [6.31, 1.06, 18.47], [2.08, 6.03, 6.92], [2.08, 3.62, 7.67], [4.16, 4.82, 8.49], [2.09, 3.62, 10.16], [4.17, 4.82, 11.04], [2.09, 6.02, 11.84], [4.17, 4.82, 13.54], [2.09, 6.03, 14.34], [2.08, 3.61, 15.13], [2.09, 6.03, 16.82], [2.09, 3.65, 17.62], [4.13, 4.86, 18.44], [-0.01, 9.64, 6.92], [-0.01, 7.23, 7.67], [2.07, 8.43, 8.49], [0.0, 7.23, 10.16], [2.09, 8.43, 11.04], [-0.0, 9.64, 11.84], [2.09, 8.43, 13.54], [-0.0, 9.63, 14.34], [-0.02, 7.22, 15.16], [-0.03, 9.64, 16.85], [0.07, 7.25, 17.68], [2.09, 8.39, 18.7], [8.34, 2.42, 6.92], [8.34, 0.0, 7.67], [10.42, 1.21, 8.49], [8.35, 0.01, 10.16], [10.43, 1.21, 11.04], [8.35, 2.41, 11.84], [10.43, 1.2, 13.54], [8.35, 2.41, 14.38], [2.08, 10.84, 15.15], [8.35, 2.38, 16.93], [2.1, 10.74, 17.65], [10.39, 1.07, 18.46], [6.25, 6.03, 6.92], [6.25, 3.62, 7.67], [8.33, 4.82, 8.49], [6.26, 3.62, 10.16], [8.35, 4.82, 11.04], [6.26, 6.02, 11.84], [8.35, 4.82, 13.54], [6.28, 6.02, 14.38], [6.27, 3.62, 15.28], [6.27, 6.02, 16.97], [6.24, 3.54, 17.86], [8.32, 4.84, 18.5], [4.17, 9.64, 6.92], [4.17, 7.23, 7.67], [6.24, 8.43, 8.49], [4.18, 7.23, 10.16], [6.26, 8.43, 11.04], [4.17, 9.64, 11.84], [6.26, 8.43, 13.54], [4.17, 9.63, 14.34], [4.18, 7.22, 15.15], [4.22, 9.64, 16.85], [4.12, 7.24, 17.67], [6.15, 8.43, 18.48], [-1.02, 2.71, 33.4], [-1.02, 6.33, 33.08], [2.12, 4.52, 32.28], [9.94, 1.81, 30.49], [-1.01, 4.52, 30.5], [0.56, 1.81, 30.49], [2.12, 4.52, 28.66], [-1.01, 2.72, 28.01], [-1.01, 6.33, 27.36], [0.56, 3.62, 25.54], [2.12, 6.33, 25.54], [9.94, 3.62, 25.53], [-0.95, 6.36, 23.62], [2.13, 4.61, 23.0], [-1.05, 2.76, 22.48], [3.79, 5.16, 20.44], [2.11, 2.49, 20.82], [0.45, 5.17, 20.45], [5.24, 2.71, 33.4], [5.24, 6.33, 33.08], [8.38, 4.52, 32.28], [3.68, 1.81, 30.49], [5.25, 4.52, 30.5], [6.82, 1.81, 30.49], [8.38, 4.52, 28.66], [5.25, 2.72, 28.01], [5.25, 6.33, 27.36], [6.82, 3.62, 25.54], [8.38, 6.33, 25.54], [3.68, 3.62, 25.53], [5.19, 6.35, 23.58], [8.38, 4.51, 23.15], [5.28, 2.77, 22.48], [-2.58, 5.47, 20.81], [8.38, 2.71, 20.79], [6.85, 5.45, 20.76], [-4.15, 8.13, 33.4], [2.11, 0.9, 33.08], [-1.01, 9.94, 32.28], [6.81, 7.23, 30.49], [-4.14, 9.95, 30.5], [-2.57, 7.23, 30.49], [-1.01, 9.94, 28.66], [-4.14, 8.14, 28.01], [2.12, 0.91, 27.36], [-2.57, 9.04, 25.54], [5.25, 0.91, 25.54], [6.81, 9.04, 25.53], [2.11, 0.94, 24.04], [-0.86, 9.87, 23.09], [-4.15, 8.03, 22.58], [6.55, 0.23, 20.48], [-1.36, 8.24, 20.52], [-2.72, 10.8, 21.12], [2.11, 8.13, 33.4], [8.37, 0.9, 33.08], [5.25, 9.94, 32.28], [0.55, 7.23, 30.49], [2.12, 9.95, 30.5], [3.69, 7.23, 30.49], [5.25, 9.94, 28.66], [2.12, 8.14, 28.01], [8.38, 0.91, 27.36], [3.69, 9.04, 25.54], [11.51, 0.91, 25.54], [0.55, 9.04, 25.53], [8.37, 0.85, 23.62], [5.09, 9.86, 23.08], [2.12, 8.22, 21.29], [-5.58, 10.79, 21.12], [5.59, 8.23, 20.51], [10.19, 0.23, 20.48]], "relaxed_positions_A": [[-0.01, 2.42, 6.92], [12.51, 0.0, 7.67], [2.07, 1.21, 8.49], [0.0, 0.01, 10.16], [2.09, 1.21, 11.04], [0.0, 2.41, 11.84], [2.09, 1.2, 13.54], [-0.02, 2.42, 14.4], [-6.25, 10.85, 15.26], [-0.03, 2.43, 16.96], [-0.01, -0.0, 17.8], [2.08, 1.21, 18.08], [-2.09, 6.03, 6.92], [10.42, 3.62, 7.67], [-0.02, 4.82, 8.49], [-2.08, 3.62, 10.16], [0.0, 4.82, 11.04], [-2.09, 6.02, 11.84], [0.0, 4.82, 13.54], [-2.07, 6.04, 14.4], [10.41, 3.63, 15.32], [-2.04, 6.06, 16.98], [10.43, 3.61, 17.9], [0.04, 4.89, 18.54], [-4.18, 9.64, 6.92], [8.34, 7.23, 7.67], [-2.1, 8.43, 8.49], [-4.17, 7.23, 10.16], [-2.08, 8.43, 11.04], [-4.17, 9.64, 11.84], [-2.09, 8.43, 13.54], [-4.18, 9.61, 14.41], [8.34, 7.21, 15.33], [-4.18, 9.62, 16.97], [-4.18, 7.24, 17.92], [-2.01, 8.44, 18.55], [4.17, 2.42, 6.92], [4.17, 0.0, 7.67], [6.24, 1.21, 8.49], [4.18, 0.01, 10.16], [6.26, 1.21, 11.04], [4.17, 2.41, 11.84], [6.26, 1.2, 13.54], [4.19, 2.42, 14.4], [-2.1, 10.85, 15.26], [4.19, 2.43, 16.96], [4.17, 0.0, 17.8], [6.29, 1.13, 18.55], [2.08, 6.03, 6.92], [2.08, 3.62, 7.67], [4.16, 4.82, 8.49], [2.09, 3.62, 10.16], [4.17, 4.82, 11.04], [2.09, 6.02, 11.84], [4.17, 4.82, 13.54], [2.08, 6.03, 14.38], [2.08, 3.6, 15.25], [2.08, 6.03, 16.89], [2.08, 3.64, 17.77], [4.12, 4.89, 18.52], [-0.01, 9.64, 6.92], [-0.01, 7.23, 7.67], [2.07, 8.43, 8.49], [0.0, 7.23, 10.16], [2.09, 8.43, 11.04], [0.0, 9.64, 11.84], [2.09, 8.43, 13.54], [-0.0, 9.64, 14.39], [0.0, 7.23, 15.23], [-0.0, 9.64, 16.91], [0.03, 7.25, 17.76], [2.08, 8.44, 18.8], [8.34, 2.42, 6.92], [8.34, 0.0, 7.67], [10.42, 1.21, 8.49], [8.35, 0.01, 10.16], [10.43, 1.21, 11.04], [8.35, 2.41, 11.84], [10.43, 1.2, 13.54], [8.34, 2.39, 14.4], [2.08, 10.84, 15.23], [8.34, 2.36, 16.97], [2.08, 10.81, 17.76], [10.39, 1.14, 18.55], [6.25, 6.03, 6.92], [6.25, 3.62, 7.67], [8.33, 4.82, 8.49], [6.26, 3.62, 10.16], [8.35, 4.82, 11.04], [6.26, 6.02, 11.84], [8.35, 4.82, 13.54], [6.24, 6.04, 14.4], [6.28, 3.63, 15.32], [6.21, 6.05, 16.97], [6.26, 3.61, 17.9], [8.34, 4.82, 17.2], [4.17, 9.64, 6.92], [4.17, 7.23, 7.67], [6.24, 8.43, 8.49], [4.18, 7.23, 10.16], [6.26, 8.43, 11.04], [4.17, 9.64, 11.84], [6.26, 8.43, 13.54], [4.17, 9.64, 14.38], [4.16, 7.23, 15.22], [4.16, 9.64, 16.9], [4.14, 7.25, 17.75], [6.17, 8.44, 18.54], [-1.05, 2.97, 33.6], [-1.05, 6.58, 33.28], [2.09, 4.78, 32.47], [9.91, 2.06, 30.69], [-1.04, 4.78, 30.69], [0.52, 2.07, 30.68], [2.09, 4.78, 28.85], [-1.04, 2.98, 28.2], [-1.04, 6.59, 27.55], [0.53, 3.87, 25.73], [2.09, 6.59, 25.74], [9.91, 3.88, 25.73], [-0.93, 6.65, 23.66], [2.09, 4.88, 23.21], [-1.06, 3.01, 22.73], [3.75, 5.35, 20.59], [2.09, 2.84, 21.15], [0.41, 5.33, 20.6], [5.21, 2.97, 33.6], [5.21, 6.58, 33.28], [8.35, 4.78, 32.47], [3.65, 2.06, 30.69], [5.22, 4.78, 30.69], [6.78, 2.07, 30.68], [8.35, 4.78, 28.85], [5.22, 2.98, 28.2], [5.22, 6.59, 27.55], [6.79, 3.87, 25.73], [8.35, 6.59, 25.74], [3.65, 3.88, 25.73], [5.1, 6.65, 23.68], [8.34, 4.78, 23.3], [5.2, 3.01, 22.72], [-2.63, 5.68, 20.87], [8.34, 3.01, 20.87], [6.8, 5.68, 20.86], [-4.18, 8.39, 33.6], [2.08, 1.16, 33.28], [-1.04, 10.2, 32.47], [6.78, 7.48, 30.69], [-4.17, 10.2, 30.69], [-2.6, 7.49, 30.68], [-1.04, 10.2, 28.85], [-4.17, 8.4, 28.2], [2.09, 1.16, 27.55], [-2.6, 9.3, 25.73], [5.22, 1.17, 25.74], [6.78, 9.3, 25.73], [2.11, 1.17, 24.2], [-0.93, 10.14, 23.22], [-4.19, 8.37, 22.74], [6.5, 0.57, 20.6], [-1.43, 8.49, 20.6], [-2.73, 11.15, 21.21], [2.08, 8.39, 33.6], [8.34, 1.16, 33.28], [5.22, 10.2, 32.47], [0.52, 7.48, 30.69], [2.09, 10.2, 30.69], [3.65, 7.49, 30.68], [5.22, 10.2, 28.85], [2.09, 8.4, 28.2], [8.35, 1.16, 27.55], [3.66, 9.3, 25.73], [11.48, 1.17, 25.74], [0.52, 9.3, 25.73], [8.35, 1.05, 23.67], [5.11, 10.14, 23.22], [2.09, 8.43, 21.26], [-5.62, 11.15, 21.2], [5.58, 8.49, 20.59], [10.18, 0.57, 20.61]], "largest_force_eV_per_A": 0.077}, "notes_on_the_results": {"warnings": ["The joined cell has rearranged, moving an atom of H in AcH₂ by 1.4 Å and an atom of Pr in PrMg₂ by 1.4 Å, and another search could end elsewhere."]}, "run_times": ["structure search with the learned potential PET-MAD and D3 (180 atoms): 196 s on 16 vCPUs (Intel Xeon).", "r²SCAN+rVV10 relaxation of a slab in our DFT code, 2 runs (180 atoms): 1,554 to 1,931 s each on 60 vCPUs (AMD EPYC, Intel Xeon).", "r²SCAN+rVV10 single point of a slab in our DFT code, 2 runs (180 atoms): 1,247 to 1,499 s each on 60 vCPUs (Intel Xeon).", "r²SCAN+rVV10 relaxation of a slab in our DFT code (108 atoms): 418 s on 16 vCPUs (AMD EPYC).", "r²SCAN+rVV10 single point of a slab in our DFT code (108 atoms): 585 s on 16 vCPUs (AMD EPYC).", "r²SCAN+rVV10 relaxation of a slab in our DFT code, 2 runs (72 atoms): 28 to 46 s each on 16 vCPUs (AMD EPYC).", "r²SCAN+rVV10 single point of a slab in our DFT code, 2 runs (72 atoms): 60 to 63 s each on 16 vCPUs (AMD EPYC).", "a step, with no result as it stopped with an error, 8 runs: 2 to 14 s each on 16 vCPUs (AMD EPYC, Intel Xeon)."]}